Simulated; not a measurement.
{"formula": "BiRhSe", "space_group": "P2_13", "property": "elastic stiffness", "method": {"name": "r²SCAN, from the stresses under strains of about 1% with the atoms relaxed, at 0 K", "program": "dft", "known_error": "In our tests of r²SCAN on semiconductors and insulators without moments, the bulk modulus was typically 6% from the measured one (167 crystals), and the shear modulus 4%, mostly too high (57)."}, "notes": ["The constants are the independent ones, in Voigt's notation.", "The first three moduli are a polycrystal's, as Hill's means of Reuss's and Voigt's bounds, and they give the sound speeds and the Debye temperature. The hydrostatic bulk modulus is a single crystal's, in the limit of zero pressure. The minimum conductivity is Cahill's estimate of what vibrations alone would carry in the same solid fully disordered, at high temperature, and isn't the crystal's.", "An elastically stable crystal can still have unstable vibrations.", "The values leave out spin–orbit coupling.", "The remaining notes are on the crystal's structure and ground state.", "The ground state's two gaps alone don't show whether spin–orbit coupling has inverted the bands.", "Without spin–orbit coupling, the gap in r²SCAN of a compound of Pb, Bi or Po can be far wider than the real one, as it is in PbTe and Bi₂Te₃.", "With spin–orbit coupling a gap in r²SCAN is usually too narrow, unless the bands are inverted, so it needn't be nearer the real one than the gap without."], "values": {"bulk_modulus_GPa": 112, "shear_modulus_GPa": 62.6, "young_modulus_GPa": 158, "poisson_ratio": 0.26, "elastically_stable": true, "elastic_constants_GPa": {"C11": 216, "C12": 59.5, "C44": 54.0}, "density_g_per_cm3": 10.2, "hydrostatic_bulk_modulus_GPa": 112, "bulk_modulus_bounds_GPa": [112, 112], "shear_modulus_bounds_GPa": [61.6, 63.6], "universal_anisotropy_index": 0.17, "bulk_over_shear_modulus": 1.78, "young_moduli_along_x_y_z_GPa": [190, 190, 190], "linear_compressibilities_along_x_y_z_per_TPa": [2.99, 2.99, 2.99], "longitudinal_sound_speed_km_per_s": 4.38, "transverse_sound_speed_km_per_s": 2.48, "mean_sound_speed_km_per_s": 2.76, "debye_temperature_K": 296, "minimum_lattice_thermal_conductivity_W_per_m_K": 0.68}, "measured": ["Measured: density 10.47 g/cm³ (pyrite type, 298 K, ordered, X-ray density)."], "structure": {"cell": {"a": 6.34}, "sites": [["Bi", "4a", 0.3709, 0.3709, 0.3709], ["Rh", "4a", 0.0127, 0.0127, 0.0127], ["Se", "4a", 0.6219, 0.6219, 0.6219]], "relaxed_in": "r²SCAN", "starting_structure": "a calculated one from the Materials Project"}, "ground_state": {"method": "r²SCAN", "program": "dft", "energy_above_hull_meV_per_atom": 0, "magnetic_order": "none"}, "run_times": {"this_property": ["r²SCAN relaxation in a fixed cell for the elastic constants, 2 runs (12 atoms, 250 k-points, 5 steps): 3.1 to 3.5 min each on 16 vCPUs (AMD EPYC)."]}}